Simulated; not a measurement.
{"formula": "CaSb4O4(SO4)2(OH)2·2H2O", "space_group": "C2/c", "property": "orbital make-up of the electronic states", "method": {"name": "r²SCAN+rVV10, with Löwdin's projections of the states", "program": "our DFT code", "known_error": "In our tests on 61 crystals, our DFT code and VASP agreed within 0.05 eV on a centre and 1 point on a share nine times in ten, but another choice of orbitals often changes a share by 10 to 60% of itself, and typically moves a centre by 0.1 eV, or by 0.3 for an early metal's d and 0.7 for a metal's p."}, "notes": ["Our DFT code projects the states on free atoms' orbitals, made orthogonal by Löwdin's method, and our own script averages over energy, so counts and shares are approximate.", "A shell's centre is the mean energy of the middle 80% of its filled states, over all its element's atoms, and its marks are the means around their 10% and 90% points. Its count includes its share of the bonds, so a formally empty shell has one too.", "What a shell has below the lowest energy that is counted, as in the 2s bands of N, O and F, is left out, so its count can be short.", "Energies are from the valence-band top, and states are counted down to −12 eV, or −17 for Sb 5s. A shell may have gaps between its marks, so its centre is a mean and needn't be a level. Weight in a distant band can pull a mark far out, and the centre too.", "The shares of the highest filled and the lowest empty state are means over any states that are degenerate with them. Those within 0.3 eV can differ, since a flatter band nearby can outweigh that state.", "The rest of the states lies in shells that aren't named, such as most elements' outer s, or in no orbital, as between the atoms. Most metals' empty p shells aren't projected on, so their neighbours' counts and shares take in part of that weight.", "The empty d shell of Ca is projected on for the shares, and not for the counts.", "The d shell of Ca is wide enough to take in part of the neighbours' states, so its weight in the filled states can be too high.", "These states are calculated without spin–orbit coupling, which would split Sb 5p.", "The remaining notes are on the crystal's structure and ground state.", "The gap in r²SCAN+rVV10 is typically 20 to 30% too narrow, by our tests."], "structure": {"cell": {"a": 24.43, "b": 5.539, "c": 10.154, "beta": 95.03}, "sites": [["Ca", "4e", 0, 0.1894, 0.25], ["Sb", "8f", 0.1838, 0.05, 0.238], ["Sb", "8f", 0.2068, 0.5012, 0.4909], ["H", "8f", 0.0522, 0.4068, 0.6058], ["H", "8f", 0.0545, 0.3421, 0.7577], ["H", "8f", 0.1199, 0.422, 0.2188], ["S", "8f", 0.0788, 0.0194, 0.4779], ["O", "8f", 0.0468, 0.1364, 0.8813], ["O", "8f", 0.0557, 0.4764, 0.6951], ["O", "8f", 0.06, 0.2711, 0.4511], ["O", "8f", 0.0712, 0.0501, 0.1153], ["O", "8f", 0.1389, -0.0013, 0.9609], ["O", "8f", 0.1601, 0.3901, 0.2332], ["O", "8f", 0.2379, 0.1797, 0.3848], ["O", "8f", 0.2385, 0.1818, 0.1113]], "relaxed_in": "r²SCAN+rVV10", "starting_structure": "a measured one from the Crystallography Open Database"}, "values": {"filled_shells": {"Sb 5s": {"electrons_per_atom": 1.6, "centre_eV": -5.74, "lower_mark_eV": -9.5, "upper_mark_eV": -0.3}, "Sb 5p": {"electrons_per_atom": 1.5, "centre_eV": -3.44, "lower_mark_eV": -6.2, "upper_mark_eV": -0.5}, "H 1s": {"electrons_per_atom": 0.3, "centre_eV": -6.82, "lower_mark_eV": -8.5, "upper_mark_eV": -4.3}, "S 3p": {"electrons_per_atom": 1.2, "centre_eV": -6.13, "lower_mark_eV": -6.9, "upper_mark_eV": -4.2}, "O 2p": {"electrons_per_atom": 5.0, "centre_eV": -3.19, "lower_mark_eV": -7.2, "upper_mark_eV": -0.7}}, "shares_within_0.3_eV_of_the_valence_band_top_percent": {"O 2p": 66, "Sb 5s": 19, "Sb 5p": 13, "the rest": 2}, "shares_within_0.3_eV_of_the_conduction_band_bottom_percent": {"Sb 5p": 70, "O 2p": 10, "Sb 5s": 2, "H 1s": 1, "the rest": 17}, "shares_of_the_highest_filled_state_percent": {"O 2p": 60, "Sb 5s": 23, "Sb 5p": 15, "the rest": 1}, "shares_of_the_lowest_empty_state_percent": {"Sb 5p": 70, "O 2p": 7, "Sb 5s": 1, "H 1s": 1, "the rest": 22}}, "ground_state": {"method": "r²SCAN+rVV10", "program": "our DFT code", "energy_above_hull_meV_per_atom": 0, "magnetic_order": "none"}, "run_times": {"this_property": ["Our DFT code, r²SCAN+rVV10 single point with density of states, 2 runs (58 atoms, 75 k-points, 600-point k-mesh for the density of states): 4.5 to 5.5 min each on 16 vCPUs (AMD EPYC).", "Of these, the runs added for the analysis of the shells (methods run: r²SCAN+rVV10) used 88 vCPU-minutes.", "Of these, the runs added for the analysis of the band edges (methods run: r²SCAN+rVV10) used 72 vCPU-minutes.", "A calculation may also rest on runs that weren't added for it."]}}